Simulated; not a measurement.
{"step": "AlI3* → AlI2* + I*", "covered_by": "Al*, 4 in the cell, or 3.9 a nm²", "face": "IrAl(110)", "about": "Part of a network of reactions for the thermal atomic layer deposition of IrAl on itself. The slab was cut from the crystal at rev-vdW-DF2's lattice (a = 3.006 Å), and is 6.5 Å thick, with its lowest 50% of atoms held and Al and Ir outermost. In rev-vdW-DF2 it had the lowest surface energy, by only 1 to 3%, of 8 endings of 5 low-index faces that aren't polar, each in its smallest cell, at chemical potentials midway between those of the film's equilibria with its two neighbouring solids. In rev-vdW-DF2's tests of this slab with Cl, CO and an adatom, a finer k-mesh than the energies' moved an energy of adsorption by up to 0.04 eV (2.2%), a wider cell (where the site was the same) by 0.02 eV (1.0%), and more held layers by 0.08 eV (4.1%), where the percentages are of those energies' mean size.", "method": "Plane-wave PAW DFT in our DFT code. rev-vdW-DF2 made the structures and vibrations, from starts that learned potentials proposed, and r²SCAN+rVV10, optB88-vdW and RPBE are single points on those structures. optB88-vdW is close kin to rev-vdW-DF2, so their agreement shows little. RPBE has no dispersion, so it binds large fragments too weakly, to the slab and to each other. A star marks what is adsorbed. Energies are electronic, with no zero-point energy unless they say so. PET-MAD ran with D3 dispersion. The slab is Al32Ir32, with its lowest 32 atoms held, in a cell of 1.02 nm² by 25 Å, with a dipole correction. Its k-mesh is 2×2 shifted for structures and 3×3 for energies, which are extrapolated from a Gaussian smearing of 0.2 eV. Each energy had a search for lower electronic states. rev-vdW-DF2's also tested for a magnet, and the other methods have spin only where it found one. In a bond or a structure the slab's atoms are marked (s) and the layer's (l), and z is from the slab's highest atom under the layer alone. Atoms count as bonded within 1.22 times the sum of their covalent radii plus 0.1 Å, and hollows of different stacking aren't told apart. Wavenumbers are with the slab held still, so by the reduced mass the stretch of a bond to one of its atoms is too low, by up to about half where that atom is much the lighter. The layer is held still too, so the stretch of a heavy atom's bond to one of its light atoms can be several times too low. The layer serves as the surface. Its atoms stay near their places in the lowest arrangement found in which all touch the slab, and none of the slab's moves by over about 1.8 Å. Each energy is taken against that layer alone. Whatever the equation names is added to the whole layer. Whether such a layer would form, or last at a process's temperature, isn't tested here. Each reactant and product is at its lowest found, in a cell of its own with the whole layer.", "the_layer_alone_in_rev-vdW-DF2": {"copies_by_their_bonds": {"Al to 2 Al and 2 Ir": 4}}, "search": "The learned potential PET-MAD began 18 scans and 40 guesses with the bonds half made, and refined the lowest. DFT tried 2 of its lowest paths, and a lower one may exist. Moves between sites are taken to be faster than the step.", "known_errors": ["Against 15 barriers of small molecules on Ru, Rh, Ir and NiAl, derived from measurements (three are those of functionals that match molecular beams, one of them RPBE), the mean absolute error was 0.41 eV (46% of the mean size) in rev-vdW-DF2, 0.50 (55%) in r²SCAN+rVV10, 0.35 (39%) in optB88-vdW and 0.16 (18%) in RPBE. On average rev-vdW-DF2 put the 7 from the gas 0.56 eV (77%) too low, the 5 splittings on the surface 0.29 eV (31%) too low and the 3 recombinations 0.28 eV (22%) too high. In rev-vdW-DF2, 29 differences between them of over 0.2 eV (0.87 on average) were 58% off, and 86% had the right sign. So rev-vdW-DF2 missed our pass mark (0.2 eV and 25%, with differences under 50% off and 85% right in sign). RPBE met it. Trends between faces are barely tested. No measured case had a halogen, a precursor or a large ligand, or was on Mo or a silicide.", "In all 26 whole reactions that were checked against tabulated enthalpies (of metal halides, carbonyls and RuO₄), all four methods put the way from the gaseous precursor to the film too far uphill, by a mean 1.6 to 1.9 eV a molecule (47% to 57% of the mean size). Their spread doesn't show this error, and how it's shared among the steps is unknown.", "That check is of clean faces. Among spectators only two values were checked, water's binding among O on Ru and CO's barrier to burning among O on Rh (with 0.44 of a layer, against the measured 0.5), and the mean absolute error was 0.18 eV (20% of the mean size) in rev-vdW-DF2, 0.33 (37%) in r²SCAN+rVV10, 0.18 (21%) in optB88-vdW and 0.27 (30%) in RPBE. These are too few for a pass.", "A lower arrangement may exist. A fragment that is no step's reactant has seldom had such a start.", "Of 161 random states and tops on covered faces, a search twice as long from another seed found one lower by over 0.1 eV for 29 (18%), by 1.12 eV at most, and only a higher one for 25. It found one for 1 of the 2 that had none.", "In 14 random cases with no spin in the narrower cells, VASP's r²SCAN+rVV10 gave the saddles' heights over their two ends within 0.008 eV of this program's on average (1.0% of their mean size), and 0.04 eV at worst."], "outcome": "The top is a saddle that was converged on DFT's forces, with a negative curvature along its mode. DFT relaxations from its two sides gave the structures before and after it. Those could stop at 0.05 eV/Å, so either may be a shelf and no true minimum.", "top_above_the_reactants_eV": {"covered": {"rev-vdW-DF2": 0.06, "r²SCAN+rVV10": 0.06, "optB88-vdW": 0.05, "RPBE": 0.01, "range": "0.05 eV, of values near zero (0.01 eV without RPBE)"}, "clean": {"rev-vdW-DF2": 0.03, "r²SCAN+rVV10": 0.01, "optB88-vdW": 0.05, "RPBE": 0.06}}, "top_above_the_free_molecule_eV": {"covered": {"rev-vdW-DF2": -2.38, "r²SCAN+rVV10": -2.68, "optB88-vdW": -2.47, "RPBE": -1.8, "range": "0.88 eV, 38% of their mean size (0.30 eV without RPBE)", "signs": "agree"}, "clean": {"rev-vdW-DF2": -3.23, "r²SCAN+rVV10": -3.59, "optB88-vdW": -3.14, "RPBE": -1.91}}, "rise_of_the_top_from_the_clean_face_eV": {"rev-vdW-DF2": 0.85, "r²SCAN+rVV10": 0.91, "optB88-vdW": 0.67, "RPBE": 0.11, "range": "0.80 eV, 126% of their mean size (0.24 eV without RPBE)", "signs": "agree"}, "rates": {"about": "By transition-state theory, at kT/h over the highest in free energy of the top and the two sides, with no tunnelling, diffusion or count of equivalent paths. Where two fragments meet, a constant is per site, and is to be multiplied by both coverages. The adsorbate's atoms vibrate harmonically on a rigid slab, with imaginary modes and those under 50 cm⁻¹ raised to that, which understates the entropy of what is loosely bound. They leave out the layer's own vibrations and the entropy of its arrangements. The products apart have no energy here, so no rise to them is counted.", "°C": [200, 300, 400], "forward": {"rev-vdW-DF2_zero_point_change_to_the_top_eV": -0.01, "rev-vdW-DF2_prefactor_over_the_top_at_300_°C_per_s": "2.1e+12", "log10_rate_constant_per_s": {"rev-vdW-DF2": [11.8, 11.9, 11.9], "r²SCAN+rVV10": [11.8, 11.9, 11.9], "optB88-vdW": [11.8, 11.9, 12.0], "RPBE": [12.2, 12.2, 12.3], "range": [0.4, 0.3, 0.4], "range_without_RPBE": [0.0, 0.0, 0.1]}}, "from_the_gas": {"about": "Of an ideal gas that is trapped at every collision, and then either leaves or takes this step, on 15 sites a nm².", "collisions_per_site_and_s_at_10_Pa": [4000.0, 3600.0, 3400.0], "log10_chance_per_collision": {"rev-vdW-DF2": [0.0, 0.0, 0.0], "r²SCAN+rVV10": [0.0, 0.0, 0.0], "optB88-vdW": [0.0, 0.0, 0.0], "RPBE": [0.0, 0.0, 0.0], "range": [0.0, 0.0, 0.0], "range_without_RPBE": [0.0, 0.0, 0.0]}}}, "in_rev-vdW-DF2": {"apart": {"AlI3*": "Al to 1 Al; I to 1 Al (×2)"}, "along_the_path": {"before": {"eV_against_the_top_on_the_structures_mesh": -0.04, "parting_Al1–I3_Å": 2.9, "bonded": "Al to 1 Al; I to 1 Al (×2)"}, "top": {"eV_against_the_top_on_the_structures_mesh": 0.0, "parting_Al1–I3_Å": 3.55, "bonded": "Al to 1 Al; I to 1 Al (×2)"}, "after": {"eV_against_the_top_on_the_structures_mesh": -0.16, "parting_Al1–I3_Å": 5.7, "bonded": "Al to 1 Al; I to 1 Al (×2)"}}, "at_the_top": {"bonds_to_the_slab_Å": {"Al1–Al(l)": [2.61], "I3–Al(l)": [2.61], "I4–Al(l)": [2.69]}, "own_bonds_Å": {"Al1–I2": 2.51, "Al1–I4": 2.82}, "bader_charge_e": -1.27, "bader_charges_e": {"Al1": 0.81, "I2": -0.68, "I3": -0.7, "I4": -0.7}, "work_function_eV": {"the_layer_alone": 4.16, "with_it": 4.56}, "wavenumbers_cm-1": "41i 17 20 22 24 41 54 80 98 116 201 371", "structure_Å": "Al1 0.00 0.00 4.02; I2 -0.50 0.47 6.44; I3 1.93 2.98 3.99; I4 1.89 -2.09 4.21; Al(l) -1.12 -0.45 1.70; Al(l) 2.23 4.17 1.70; Al(l) 2.23 -2.90 1.66"}}, "doubts": ["Some of these results are doubtful; see the notes after them."], "notes_on_the_results": {"doubts": ["On PET-MAD 85 of 112 starts of AlI3* broke up, so it may split as it lands. Its state is only the lowest that stayed whole.", "On PET-MAD 61 of 112 starts of AlI3* on the clean face broke up, so it may split as it lands. Its state is only the lowest that stayed whole."]}, "run_times": ["a search for a fragment's layers with the learned potential PET-MAD (84 atoms): 885 s on 16 vCPUs (AMD EPYC).", "anneals by molecular dynamics, and relaxations with a learned potential, and not DFT (68 atoms): 103 s on one shared H100.", "relaxations with a learned potential, and not DFT (68 atoms): 1 s on one shared H100.", "rev-vdW-DF2 relaxation of a slab in our DFT code, 4 runs (68 atoms): 38 to 52 s each on 16 vCPUs (AMD EPYC).", "rev-vdW-DF2 single point on a slab in our DFT code, with a search for lower electronic states, 4 runs (68 to 72 atoms): 30 to 231 s each on 16 vCPUs (AMD EPYC, Intel Xeon).", "a search for a fragment's poses with the learned potential PET-MAD (72 atoms): 542 s on 16 vCPUs (AMD EPYC).", "a search for a step's saddles with the learned potential PET-MAD (72 atoms): 666 s on 16 vCPUs (AMD EPYC).", "rev-vdW-DF2 search for a saddle and its ends in our DFT code, with the learned potential PET-MAD choosing the steps (72 atoms): 277 s on 16 vCPUs (AMD EPYC).", "r²SCAN+rVV10 single point on a slab in our DFT code, with a search for lower electronic states, 2 runs (68 to 72 atoms): 96 to 124 s each on 16 vCPUs (AMD EPYC).", "optB88-vdW single point on a slab in our DFT code, with a search for lower electronic states, 2 runs (68 to 72 atoms): 35 to 75 s each on 16 vCPUs (AMD EPYC, Intel Xeon).", "RPBE single point on a slab in our DFT code, with a search for lower electronic states, 2 runs (68 to 72 atoms): 22 to 43 s each on 16 vCPUs (AMD EPYC, Intel Xeon).", "rev-vdW-DF2 force constants of an adsorbate by finite differences in our DFT code (72 atoms): 216 s on 16 vCPUs (AMD EPYC)."]}